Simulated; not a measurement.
{"formula": "YNiRh2Ga4", "space_group": "R-3m", "property": "electric field gradients and quadrupole couplings", "method": {"name": "r²SCAN", "program": "dft", "known_error": "In our tests on 74 crystals, 83 quadrupole couplings of various elements lay typically 10% from the measured ones, and within 25% four times in five, though small ones can be far off."}, "notes": ["The gradients are for atoms at rest. Vzz is the tensor's principal value of largest size. A coupling is the size of eQVzz/h, for the isotope's tabulated quadrupole moment Q (Stone, IAEA, INDC(NDS)-0833, 2021). A site's number counts its element's sites in the structure's order."], "caution": "Some of these results are doubtful; see the notes after them.", "structure": {"cell": {"a": 4.157, "c": 25.593}, "sites": [["Y", "3a", 0, 0, 0], ["Ni", "3b", 0, 0, 0.5], ["Rh", "6c", 0, 0, 0.2317], ["Ga", "6c", 0, 0, 0.1325], ["Ga", "6c", 0, 0, 0.4017]], "relaxed_in": "r²SCAN", "starting_structure": "a calculated one from the Alexandria database"}, "values": {"sites": {"Y": {"Vzz_1e21_V_per_m2": 2.59, "asymmetry": 0.0}, "Ni": {"Vzz_1e21_V_per_m2": null}, "Rh": {"Vzz_1e21_V_per_m2": null}, "Ga1": {"Vzz_1e21_V_per_m2": 2.79, "asymmetry": 0.0, "Vzz_axis": "along c (towards a neighbouring Rh)", "isotope": "69Ga", "quadrupole_coupling_size_MHz": 11.5, "highest_NQR_line_MHz": 5.76}, "Ga2": {"Vzz_1e21_V_per_m2": -1.22, "asymmetry": 0.0, "Vzz_axis": "along c (towards a neighbouring Ni)", "isotope": "69Ga", "quadrupole_coupling_size_MHz": 5.04, "highest_NQR_line_MHz": 2.52}}}, "ground_state": {"method": "r²SCAN", "program": "dft", "energy_above_hull_meV_per_atom": 82, "magnetic_order": "none"}, "notes_on_the_results": {"notes": ["In 10²¹ V/m², Vzz comes out as +0.46 (asymmetry 0.00) at Ni and −0.03 (asymmetry 0.00) at Rh. That isn't given as a value, since it changes much with the k-points.", "At Ga2, a coarser mesh of k-points changes the gradient by 7%.", "By Löwdin's projections, Ga1's p orbital along the axis of Vzz holds 0.70 electrons, and the two across it 0.77 each on average; Ga2's p orbital along the axis of Vzz holds 0.83 electrons, and the two across it 0.74 each on average. These counts move charge from anions to cations, so they compare only between sites with like neighbours, and to about 0.03 electron. In our tests an imbalance of under 0.2 electron followed the gradient poorly.", "At Y, a coarser mesh of k-points may change the gradient by up to a quarter, or by 0.04 × 10²¹ V/m² where it is small."]}, "run_times": {"this_property": ["r²SCAN single point with electric field gradients (8 atoms, 3,200 k-points): 19 s on 16 vCPUs (AMD EPYC).", "r²SCAN single point with electric field gradients (8 atoms, 1,350 k-points): 19 s on 4 vCPUs (AMD EPYC).", "r²SCAN single point (8 atoms, 722 k-points): 17 s on 4 vCPUs (AMD EPYC).", "Together these used 7.5 vCPU-minutes."]}}